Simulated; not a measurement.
{"series": "Thermal ALD on ScSi(010) with SiH4", "what_changes": "the metal's precursor", "about": "These values are gathered from the members' own records, and the series may have further members that aren't given here. A pair of members is compared in the methods that have both. The methods disagree on it if two put it in opposite orders, each by more than any stated margin, and it's otherwise too close to tell if one is within that margin. Signs are counted likewise. A percentage is null where the mean size is within the margin. Agreement between methods doesn't show that they're right.", "quantities": [{"quantity": "the lowest temperature at which the film grows, limited or not, in K"}, {"quantity": "the lowest temperature at which the precursor by itself goes on depositing its metal, or a carbide, nitride, oxide or phosphide of it, in K", "methods_and_checks": ["Our own mean-field simulations of thermal ALD on one face of the film, every 25 °C from 50 to 650 °C, with rate constants from plane-wave DFT: rev-vdW-DF2's structures and vibrations, and each functional's single points. Doses are 10 Pa of the precursor for 2 s and 100 Pa of each co-reactant for 10 s. optB88-vdW is close kin to rev-vdW-DF2, and RPBE has no dispersion, which can give a molecule a false barrier to landing. The model has only the film's own surface and buries free carbon only where a quantity says so, so it can miss the decomposition that ends a real window. It assumes that by-products never return, so that an uphill cycle can run, that a dose of Si or B limits itself, and that just one layer of a compound film can react in a cycle, and mixes freely. It also assumes that H and a co-reactant's own species don't crowd the precursor's, though in DFT's layers they do. Many windows rest on that, so a note gives rev-vdW-DF2's value with shared crowding where it differs. Each cycle has its own list of steps, whose choice can change a carbon-bearing precursor's growth hundreds of times, and decide whether there is any. A full layer can jam, since a step's products need their whole size in it, which can give a false lack of growth. Growth can be very sensitive to those sizes: making one residue 7% smaller cut one cycle's a hundredfold, and giving fragments that differ only in H their own sizes, in place of one, moved some onsets by over 200 K, in several functionals alike. Growth counts as the film's where it's near its composition, the precursor doesn't go on depositing with its residues, and no one foreign solid stays favoured, with over one atom a nm² of its foreign elements on the face, through all the doses (in unlimited growth, the precursor's) of the last cycle, or of most of the last ones where they swing. One usually is after some dose, so a real film may be impure. Growth doesn't count as self-limited where a longer dose of the precursor, or of a co-reactant with Al or Zn, was found to raise the deposit steeply, to several layers. All four functionals put every checked deposition from a halide, a carbonyl or RuO4 too far uphill, by about half of its enthalpy's mean size, so a lack of growth, or etching, may be false even where they agree. This model missed our pass mark against published processes (70% of each outcome right, and temperatures within 50 K, better than guessing their median and 75% in order). So did an earlier version, whose cases guided its changes. It ran at its own doses, on flat faces, and is fitted to no case, but wasn't built blind to any. Growth counted, self-limited or not, at any temperature that the paper tried, unless one foreign solid stayed favoured. The figures are rev-vdW-DF2's. Its new cases are too few for a pass. Of 6 processes that grew the metal, it grew it in 3, but all of those are just old cases with one more dose. In 6 that grew an oxide or a nitride, it grew no metal, but nothing else either. For 7 precursors, its temperatures of decomposition were a mean 219 K from the published ones (42% of the absolute temperature; +162 K with its sign), or 120 K (23%; +40 K) if their carbon can become graphite, against 85 K for guessing their median. Many of the published ones are only upper bounds, and one is disputed. On the old cases, which are no test of the changes, it grew the metal in 19 of the 24 that did (RPBE in 4, and rev-vdW-DF2 in 2 if every adsorbate crowds every other), and wrongly in 3 of the 11 that didn't. It was off by 78 K (16%; +58 K) in 18 lowest reported temperatures of growth, against 47 K for guessing, and by 267 K (50%; +255 K) in 8 of decomposition, or 126 K (24%; +37 K) with graphite, against 86 K. Temperatures outside 50 to 650 °C count as those ends, and without graphite 9 of the 15 precursors didn't decompose below 650 °C. Most of the processes that grew the metal burn the ligands of Ru, Rh or Ir, and none confirms the model's growth from a chloride, or of a silicide or an aluminide. The model also missed our pass mark on published processes for Co, Cu, Ni, Pt, W and four nitrides, with no silicide or aluminide among them. They were listed beforehand, but the model was then changed after runs on closely related cycles, and a few weren't calculated. In rev-vdW-DF2 it grew the metal in 13 of 15 that did (7 if every adsorbate crowds every other, and 4 in RPBE), though two of those were only a Cu precursor's own decomposition. The count stayed at 13 until more of nitrogen's steps were added, which made it 14, but that came after these results had been seen, so the gain is no test. It grew the metal in just 2 of 12 more that had been set aside as poorer tests. It grew a conducting nitride in 2 of 10 that did, and only from 450 °C. Of 28 that gave an oxide, another nitride or nothing, it wrongly grew the conductor in 11 (4 with that crowding), and nothing in 14. With O₂ or O₃ as the only co-reactant, all 12 processes of Co, Cu, Ni and W really gave oxides, but it gave the metal in 7. It was off by a mean 122 K (23% of the absolute temperature; +89 K with its sign) in 11 lowest reported temperatures of growth, most of all on the nitrides, against 79 K for guessing their median. In 11 temperatures of decomposition, many only bounds and none on Cu or Ni, it was off by 264 K (51%; +264 K), or 135 K (26%; +84 K) with graphite, against 66 K. Those figures count as 650 °C the 2 that didn't grow below that, and the 7 that didn't decompose (1 with graphite)."], "members": [{"member": "Sc(Me-amd)3", "note": "No temperature can be given in rev-vdW-DF2, r²SCAN+rVV10, optB88-vdW and RPBE. With shared crowding, 748 K. The precursor's carbon has no sink in the model's main runs, so any that stays shuts the face, and limits the growth by assumption. A lack of deposition by the precursor alone, or a window's upper end, is therefore no sign that it's stable. In the other limit, if its carbon can also become graphite with no barrier, which may be too easy, the precursor alone first goes on depositing at 475 °C in rev-vdW-DF2. Only bare C atoms and chains become graphite, so any other fragments can jam the face, and delay that by over 100 K."}, {"member": "Sc(Me-amd)Cp2", "note": "No temperature can be given in rev-vdW-DF2, r²SCAN+rVV10, optB88-vdW and RPBE. As the precursor lands, a ligand already lets go of much of its hold on the metal, so its binding includes that, and its first barriers aren't those of the whole molecule. Whether a search finds such a form is partly chance, and can make similar precursors' binding differ by over 2 eV. The precursor's carbon has no sink in the model's main runs, so any that stays shuts the face, and limits the growth by assumption. A lack of deposition by the precursor alone, or a window's upper end, is therefore no sign that it's stable. In the other limit, if its carbon can also become graphite with no barrier, which may be too easy, the precursor alone first goes on depositing at 450 °C in rev-vdW-DF2. Only bare C atoms and chains become graphite, so any other fragments can jam the face, and delay that by over 100 K."}, {"member": "Sc(MeCp)3", "note": "No temperature can be given in r²SCAN+rVV10 and RPBE. With shared crowding, 623 K. Any metal from the precursor by itself grows at this compound face's rates, though it would soon cover the face, so such growth may be false. As the precursor lands, a ligand already lets go of much of its hold on the metal, so its binding includes that, and its first barriers aren't those of the whole molecule. Whether a search finds such a form is partly chance, and can make similar precursors' binding differ by over 2 eV. The precursor's carbon has no sink in the model's main runs, so any that stays shuts the face, and limits the growth by assumption. A lack of deposition by the precursor alone, or a window's upper end, is therefore no sign that it's stable. In the other limit, if its carbon can also become graphite with no barrier, which may be too easy, the precursor alone first goes on depositing at 325 °C in rev-vdW-DF2. Only bare C atoms and chains become graphite, so any other fragments can jam the face, and delay that by over 100 K.", "rev-vdW-DF2": 923.0, "optB88-vdW": 748.0}, {"member": "Sc(N(CH3)2)3", "note": "With shared crowding, 673 K. Any metal from the precursor by itself grows at this compound face's rates, though it would soon cover the face, so such growth may be false. The precursor's carbon has no sink in the model's main runs, so any that stays shuts the face, and limits the growth by assumption. A lack of deposition by the precursor alone, or a window's upper end, is therefore no sign that it's stable. In the other limit, if its carbon can also become graphite with no barrier, which may be too easy, the precursor alone first goes on depositing at 425 °C in rev-vdW-DF2. Only bare C atoms and chains become graphite, so any other fragments can jam the face, and delay that by over 100 K.", "rev-vdW-DF2": 698.0, "r²SCAN+rVV10": 773.0, "optB88-vdW": 698.0, "RPBE": 698.0}, {"member": "Sc(acac)3", "note": "No temperature can be given in rev-vdW-DF2, r²SCAN+rVV10, optB88-vdW and RPBE. With shared crowding, 898 K. As the precursor lands, a ligand already lets go of much of its hold on the metal, so its binding includes that, and its first barriers aren't those of the whole molecule. Whether a search finds such a form is partly chance, and can make similar precursors' binding differ by over 2 eV. The precursor's carbon has no sink in the model's main runs, so any that stays shuts the face, and limits the growth by assumption. A lack of deposition by the precursor alone, or a window's upper end, is therefore no sign that it's stable. In the other limit, if its carbon can also become graphite with no barrier, which may be too easy, the precursor alone still stops up to 650 °C in rev-vdW-DF2. Other residues, or fragments that don't reach bare C, can still shut the face, so that is no sign of stability either."}, {"member": "ScBr3", "note": "None up to 923 K in rev-vdW-DF2, r²SCAN+rVV10, optB88-vdW and RPBE. In rev-vdW-DF2 ScBr3's dose is over 10,000 times its vapour pressure at 50 to 325 °C, so it would probably just condense there. The model doesn't let it, so any growth there may be false."}, {"member": "ScCl3", "note": "None up to 923 K in rev-vdW-DF2, r²SCAN+rVV10, optB88-vdW and RPBE. In rev-vdW-DF2 ScCl3's dose is over 10,000 times its vapour pressure at 50 to 350 °C, so it would probably just condense there. The model doesn't let it, so any growth there may be false."}, {"member": "ScCp2Cl", "note": "No temperature can be given in rev-vdW-DF2, r²SCAN+rVV10, optB88-vdW and RPBE. The precursor's carbon has no sink in the model's main runs, so any that stays shuts the face, and limits the growth by assumption. A lack of deposition by the precursor alone, or a window's upper end, is therefore no sign that it's stable. In the other limit, if its carbon can also become graphite with no barrier, which may be too easy, the precursor alone first goes on depositing at 400 °C in rev-vdW-DF2. Only bare C atoms and chains become graphite, so any other fragments can jam the face, and delay that by over 100 K."}, {"member": "ScCp3", "note": "No temperature can be given in rev-vdW-DF2, r²SCAN+rVV10, optB88-vdW and RPBE. As the precursor lands, a ligand already lets go of much of its hold on the metal, so its binding includes that, and its first barriers aren't those of the whole molecule. Whether a search finds such a form is partly chance, and can make similar precursors' binding differ by over 2 eV. The precursor's carbon has no sink in the model's main runs, so any that stays shuts the face, and limits the growth by assumption. A lack of deposition by the precursor alone, or a window's upper end, is therefore no sign that it's stable. In the other limit, if its carbon can also become graphite with no barrier, which may be too easy, the precursor alone first goes on depositing at 425 °C in rev-vdW-DF2. Only bare C atoms and chains become graphite, so any other fragments can jam the face, and delay that by over 100 K."}, {"member": "ScI3", "note": "None up to 923 K in rev-vdW-DF2, r²SCAN+rVV10, optB88-vdW and RPBE. In rev-vdW-DF2 ScI3's dose is over 10,000 times its vapour pressure at 50 to 325 °C, so it would probably just condense there. The model doesn't let it, so any growth there may be false."}]}, {"quantity": "the lowest temperature at which one dose of the precursor by itself leaves a C atom a nm² in broken ligands, in K", "methods_and_checks": ["Our own mean-field simulations of thermal ALD on one face of the film, every 25 °C from 50 to 650 °C, with rate constants from plane-wave DFT: rev-vdW-DF2's structures and vibrations, and each functional's single points. Doses are 10 Pa of the precursor for 2 s and 100 Pa of each co-reactant for 10 s. optB88-vdW is close kin to rev-vdW-DF2, and RPBE has no dispersion, which can give a molecule a false barrier to landing. The model has only the film's own surface and buries free carbon only where a quantity says so, so it can miss the decomposition that ends a real window. It assumes that by-products never return, so that an uphill cycle can run, that a dose of Si or B limits itself, and that just one layer of a compound film can react in a cycle, and mixes freely. It also assumes that H and a co-reactant's own species don't crowd the precursor's, though in DFT's layers they do. Many windows rest on that, so a note gives rev-vdW-DF2's value with shared crowding where it differs. Each cycle has its own list of steps, whose choice can change a carbon-bearing precursor's growth hundreds of times, and decide whether there is any. A full layer can jam, since a step's products need their whole size in it, which can give a false lack of growth. Growth can be very sensitive to those sizes: making one residue 7% smaller cut one cycle's a hundredfold, and giving fragments that differ only in H their own sizes, in place of one, moved some onsets by over 200 K, in several functionals alike. Growth counts as the film's where it's near its composition, the precursor doesn't go on depositing with its residues, and no one foreign solid stays favoured, with over one atom a nm² of its foreign elements on the face, through all the doses (in unlimited growth, the precursor's) of the last cycle, or of most of the last ones where they swing. One usually is after some dose, so a real film may be impure. Growth doesn't count as self-limited where a longer dose of the precursor, or of a co-reactant with Al or Zn, was found to raise the deposit steeply, to several layers. All four functionals put every checked deposition from a halide, a carbonyl or RuO4 too far uphill, by about half of its enthalpy's mean size, so a lack of growth, or etching, may be false even where they agree. This model missed our pass mark against published processes (70% of each outcome right, and temperatures within 50 K, better than guessing their median and 75% in order). So did an earlier version, whose cases guided its changes. It ran at its own doses, on flat faces, and is fitted to no case, but wasn't built blind to any. Growth counted, self-limited or not, at any temperature that the paper tried, unless one foreign solid stayed favoured. The figures are rev-vdW-DF2's. Its new cases are too few for a pass. Of 6 processes that grew the metal, it grew it in 3, but all of those are just old cases with one more dose. In 6 that grew an oxide or a nitride, it grew no metal, but nothing else either. For 7 precursors, its temperatures of decomposition were a mean 219 K from the published ones (42% of the absolute temperature; +162 K with its sign), or 120 K (23%; +40 K) if their carbon can become graphite, against 85 K for guessing their median. Many of the published ones are only upper bounds, and one is disputed. On the old cases, which are no test of the changes, it grew the metal in 19 of the 24 that did (RPBE in 4, and rev-vdW-DF2 in 2 if every adsorbate crowds every other), and wrongly in 3 of the 11 that didn't. It was off by 78 K (16%; +58 K) in 18 lowest reported temperatures of growth, against 47 K for guessing, and by 267 K (50%; +255 K) in 8 of decomposition, or 126 K (24%; +37 K) with graphite, against 86 K. Temperatures outside 50 to 650 °C count as those ends, and without graphite 9 of the 15 precursors didn't decompose below 650 °C. Most of the processes that grew the metal burn the ligands of Ru, Rh or Ir, and none confirms the model's growth from a chloride, or of a silicide or an aluminide. The model also missed our pass mark on published processes for Co, Cu, Ni, Pt, W and four nitrides, with no silicide or aluminide among them. They were listed beforehand, but the model was then changed after runs on closely related cycles, and a few weren't calculated. In rev-vdW-DF2 it grew the metal in 13 of 15 that did (7 if every adsorbate crowds every other, and 4 in RPBE), though two of those were only a Cu precursor's own decomposition. The count stayed at 13 until more of nitrogen's steps were added, which made it 14, but that came after these results had been seen, so the gain is no test. It grew the metal in just 2 of 12 more that had been set aside as poorer tests. It grew a conducting nitride in 2 of 10 that did, and only from 450 °C. Of 28 that gave an oxide, another nitride or nothing, it wrongly grew the conductor in 11 (4 with that crowding), and nothing in 14. With O₂ or O₃ as the only co-reactant, all 12 processes of Co, Cu, Ni and W really gave oxides, but it gave the metal in 7. It was off by a mean 122 K (23% of the absolute temperature; +89 K with its sign) in 11 lowest reported temperatures of growth, most of all on the nitrides, against 79 K for guessing their median. In 11 temperatures of decomposition, many only bounds and none on Cu or Ni, it was off by 264 K (51%; +264 K), or 135 K (26%; +84 K) with graphite, against 66 K. Those figures count as 650 °C the 2 that didn't grow below that, and the 7 that didn't decompose (1 with graphite)."], "members": [{"member": "Sc(Me-amd)3", "note": "None up to 923 K in RPBE. Perhaps lower in rev-vdW-DF2, r²SCAN+rVV10 and optB88-vdW. With shared crowding, 473 K. The precursor's carbon has no sink in the model's main runs, so any that stays shuts the face, and limits the growth by assumption. A lack of deposition by the precursor alone, or a window's upper end, is therefore no sign that it's stable. In the other limit, if its carbon can also become graphite with no barrier, which may be too easy, the precursor alone first goes on depositing at 475 °C in rev-vdW-DF2. Only bare C atoms and chains become graphite, so any other fragments can jam the face, and delay that by over 100 K.", "rev-vdW-DF2": 323.0, "r²SCAN+rVV10": 323.0, "optB88-vdW": 323.0}, {"member": "Sc(Me-amd)Cp2", "note": "None up to 923 K in RPBE. With shared crowding, 548 K. As the precursor lands, a ligand already lets go of much of its hold on the metal, so its binding includes that, and its first barriers aren't those of the whole molecule. Whether a search finds such a form is partly chance, and can make similar precursors' binding differ by over 2 eV. The precursor's carbon has no sink in the model's main runs, so any that stays shuts the face, and limits the growth by assumption. A lack of deposition by the precursor alone, or a window's upper end, is therefore no sign that it's stable. In the other limit, if its carbon can also become graphite with no barrier, which may be too easy, the precursor alone first goes on depositing at 450 °C in rev-vdW-DF2. Only bare C atoms and chains become graphite, so any other fragments can jam the face, and delay that by over 100 K.", "rev-vdW-DF2": 523.0, "r²SCAN+rVV10": 548.0, "optB88-vdW": 523.0}, {"member": "Sc(MeCp)3", "note": "None up to 923 K in RPBE. Perhaps lower in rev-vdW-DF2, r²SCAN+rVV10 and optB88-vdW. With shared crowding, 373 K. Any metal from the precursor by itself grows at this compound face's rates, though it would soon cover the face, so such growth may be false. As the precursor lands, a ligand already lets go of much of its hold on the metal, so its binding includes that, and its first barriers aren't those of the whole molecule. Whether a search finds such a form is partly chance, and can make similar precursors' binding differ by over 2 eV. The precursor's carbon has no sink in the model's main runs, so any that stays shuts the face, and limits the growth by assumption. A lack of deposition by the precursor alone, or a window's upper end, is therefore no sign that it's stable. In the other limit, if its carbon can also become graphite with no barrier, which may be too easy, the precursor alone first goes on depositing at 325 °C in rev-vdW-DF2. Only bare C atoms and chains become graphite, so any other fragments can jam the face, and delay that by over 100 K.", "rev-vdW-DF2": 323.0, "r²SCAN+rVV10": 323.0, "optB88-vdW": 323.0}, {"member": "Sc(N(CH3)2)3", "note": "Perhaps lower in rev-vdW-DF2, r²SCAN+rVV10, optB88-vdW and RPBE. Any metal from the precursor by itself grows at this compound face's rates, though it would soon cover the face, so such growth may be false. The precursor's carbon has no sink in the model's main runs, so any that stays shuts the face, and limits the growth by assumption. A lack of deposition by the precursor alone, or a window's upper end, is therefore no sign that it's stable. In the other limit, if its carbon can also become graphite with no barrier, which may be too easy, the precursor alone first goes on depositing at 425 °C in rev-vdW-DF2. Only bare C atoms and chains become graphite, so any other fragments can jam the face, and delay that by over 100 K.", "rev-vdW-DF2": 323.0, "r²SCAN+rVV10": 323.0, "optB88-vdW": 323.0, "RPBE": 323.0}, {"member": "Sc(acac)3", "note": "Perhaps lower in rev-vdW-DF2, r²SCAN+rVV10, optB88-vdW and RPBE. As the precursor lands, a ligand already lets go of much of its hold on the metal, so its binding includes that, and its first barriers aren't those of the whole molecule. Whether a search finds such a form is partly chance, and can make similar precursors' binding differ by over 2 eV. The precursor's carbon has no sink in the model's main runs, so any that stays shuts the face, and limits the growth by assumption. A lack of deposition by the precursor alone, or a window's upper end, is therefore no sign that it's stable. In the other limit, if its carbon can also become graphite with no barrier, which may be too easy, the precursor alone still stops up to 650 °C in rev-vdW-DF2. Other residues, or fragments that don't reach bare C, can still shut the face, so that is no sign of stability either.", "rev-vdW-DF2": 323.0, "r²SCAN+rVV10": 323.0, "optB88-vdW": 323.0, "RPBE": 323.0}, {"member": "ScCp2Cl", "note": "Perhaps lower in rev-vdW-DF2, r²SCAN+rVV10, optB88-vdW and RPBE. The precursor's carbon has no sink in the model's main runs, so any that stays shuts the face, and limits the growth by assumption. A lack of deposition by the precursor alone, or a window's upper end, is therefore no sign that it's stable. In the other limit, if its carbon can also become graphite with no barrier, which may be too easy, the precursor alone first goes on depositing at 400 °C in rev-vdW-DF2. Only bare C atoms and chains become graphite, so any other fragments can jam the face, and delay that by over 100 K.", "rev-vdW-DF2": 323.0, "r²SCAN+rVV10": 323.0, "optB88-vdW": 323.0, "RPBE": 323.0}, {"member": "ScCp3", "note": "Perhaps lower in rev-vdW-DF2, r²SCAN+rVV10, optB88-vdW and RPBE. As the precursor lands, a ligand already lets go of much of its hold on the metal, so its binding includes that, and its first barriers aren't those of the whole molecule. Whether a search finds such a form is partly chance, and can make similar precursors' binding differ by over 2 eV. The precursor's carbon has no sink in the model's main runs, so any that stays shuts the face, and limits the growth by assumption. A lack of deposition by the precursor alone, or a window's upper end, is therefore no sign that it's stable. In the other limit, if its carbon can also become graphite with no barrier, which may be too easy, the precursor alone first goes on depositing at 425 °C in rev-vdW-DF2. Only bare C atoms and chains become graphite, so any other fragments can jam the face, and delay that by over 100 K.", "rev-vdW-DF2": 323.0, "r²SCAN+rVV10": 323.0, "optB88-vdW": 323.0, "RPBE": 323.0}]}, {"quantity": "the lowest temperature at which the precursor by itself goes on depositing if its carbon can also become graphite with no barrier, in K", "methods_and_checks": ["Our own mean-field simulations of thermal ALD on one face of the film, every 25 °C from 50 to 650 °C, with rate constants from plane-wave DFT: rev-vdW-DF2's structures and vibrations, and each functional's single points. Doses are 10 Pa of the precursor for 2 s and 100 Pa of each co-reactant for 10 s. optB88-vdW is close kin to rev-vdW-DF2, and RPBE has no dispersion, which can give a molecule a false barrier to landing. The model has only the film's own surface and buries free carbon only where a quantity says so, so it can miss the decomposition that ends a real window. It assumes that by-products never return, so that an uphill cycle can run, that a dose of Si or B limits itself, and that just one layer of a compound film can react in a cycle, and mixes freely. It also assumes that H and a co-reactant's own species don't crowd the precursor's, though in DFT's layers they do. Many windows rest on that, so a note gives rev-vdW-DF2's value with shared crowding where it differs. Each cycle has its own list of steps, whose choice can change a carbon-bearing precursor's growth hundreds of times, and decide whether there is any. A full layer can jam, since a step's products need their whole size in it, which can give a false lack of growth. Growth can be very sensitive to those sizes: making one residue 7% smaller cut one cycle's a hundredfold, and giving fragments that differ only in H their own sizes, in place of one, moved some onsets by over 200 K, in several functionals alike. Growth counts as the film's where it's near its composition, the precursor doesn't go on depositing with its residues, and no one foreign solid stays favoured, with over one atom a nm² of its foreign elements on the face, through all the doses (in unlimited growth, the precursor's) of the last cycle, or of most of the last ones where they swing. One usually is after some dose, so a real film may be impure. Growth doesn't count as self-limited where a longer dose of the precursor, or of a co-reactant with Al or Zn, was found to raise the deposit steeply, to several layers. All four functionals put every checked deposition from a halide, a carbonyl or RuO4 too far uphill, by about half of its enthalpy's mean size, so a lack of growth, or etching, may be false even where they agree. This model missed our pass mark against published processes (70% of each outcome right, and temperatures within 50 K, better than guessing their median and 75% in order). So did an earlier version, whose cases guided its changes. It ran at its own doses, on flat faces, and is fitted to no case, but wasn't built blind to any. Growth counted, self-limited or not, at any temperature that the paper tried, unless one foreign solid stayed favoured. The figures are rev-vdW-DF2's. Its new cases are too few for a pass. Of 6 processes that grew the metal, it grew it in 3, but all of those are just old cases with one more dose. In 6 that grew an oxide or a nitride, it grew no metal, but nothing else either. For 7 precursors, its temperatures of decomposition were a mean 219 K from the published ones (42% of the absolute temperature; +162 K with its sign), or 120 K (23%; +40 K) if their carbon can become graphite, against 85 K for guessing their median. Many of the published ones are only upper bounds, and one is disputed. On the old cases, which are no test of the changes, it grew the metal in 19 of the 24 that did (RPBE in 4, and rev-vdW-DF2 in 2 if every adsorbate crowds every other), and wrongly in 3 of the 11 that didn't. It was off by 78 K (16%; +58 K) in 18 lowest reported temperatures of growth, against 47 K for guessing, and by 267 K (50%; +255 K) in 8 of decomposition, or 126 K (24%; +37 K) with graphite, against 86 K. Temperatures outside 50 to 650 °C count as those ends, and without graphite 9 of the 15 precursors didn't decompose below 650 °C. Most of the processes that grew the metal burn the ligands of Ru, Rh or Ir, and none confirms the model's growth from a chloride, or of a silicide or an aluminide. The model also missed our pass mark on published processes for Co, Cu, Ni, Pt, W and four nitrides, with no silicide or aluminide among them. They were listed beforehand, but the model was then changed after runs on closely related cycles, and a few weren't calculated. In rev-vdW-DF2 it grew the metal in 13 of 15 that did (7 if every adsorbate crowds every other, and 4 in RPBE), though two of those were only a Cu precursor's own decomposition. The count stayed at 13 until more of nitrogen's steps were added, which made it 14, but that came after these results had been seen, so the gain is no test. It grew the metal in just 2 of 12 more that had been set aside as poorer tests. It grew a conducting nitride in 2 of 10 that did, and only from 450 °C. Of 28 that gave an oxide, another nitride or nothing, it wrongly grew the conductor in 11 (4 with that crowding), and nothing in 14. With O₂ or O₃ as the only co-reactant, all 12 processes of Co, Cu, Ni and W really gave oxides, but it gave the metal in 7. It was off by a mean 122 K (23% of the absolute temperature; +89 K with its sign) in 11 lowest reported temperatures of growth, most of all on the nitrides, against 79 K for guessing their median. In 11 temperatures of decomposition, many only bounds and none on Cu or Ni, it was off by 264 K (51%; +264 K), or 135 K (26%; +84 K) with graphite, against 66 K. Those figures count as 650 °C the 2 that didn't grow below that, and the 7 that didn't decompose (1 with graphite)."], "members": [{"member": "Sc(Me-amd)3", "note": "No temperature can be given in RPBE. With shared crowding, 773 K. The precursor's carbon has no sink in the model's main runs, so any that stays shuts the face, and limits the growth by assumption. A lack of deposition by the precursor alone, or a window's upper end, is therefore no sign that it's stable. In the other limit, if its carbon can also become graphite with no barrier, which may be too easy, the precursor alone first goes on depositing at 475 °C in rev-vdW-DF2. Only bare C atoms and chains become graphite, so any other fragments can jam the face, and delay that by over 100 K.", "rev-vdW-DF2": 748.0, "r²SCAN+rVV10": 823.0, "optB88-vdW": 773.0}, {"member": "Sc(Me-amd)Cp2", "note": "No temperature can be given in RPBE. As the precursor lands, a ligand already lets go of much of its hold on the metal, so its binding includes that, and its first barriers aren't those of the whole molecule. Whether a search finds such a form is partly chance, and can make similar precursors' binding differ by over 2 eV. The precursor's carbon has no sink in the model's main runs, so any that stays shuts the face, and limits the growth by assumption. A lack of deposition by the precursor alone, or a window's upper end, is therefore no sign that it's stable. In the other limit, if its carbon can also become graphite with no barrier, which may be too easy, the precursor alone first goes on depositing at 450 °C in rev-vdW-DF2. Only bare C atoms and chains become graphite, so any other fragments can jam the face, and delay that by over 100 K.", "rev-vdW-DF2": 723.0, "r²SCAN+rVV10": 798.0, "optB88-vdW": 773.0}, {"member": "Sc(MeCp)3", "note": "No temperature can be given in RPBE. With shared crowding, 623 K. Any metal from the precursor by itself grows at this compound face's rates, though it would soon cover the face, so such growth may be false. As the precursor lands, a ligand already lets go of much of its hold on the metal, so its binding includes that, and its first barriers aren't those of the whole molecule. Whether a search finds such a form is partly chance, and can make similar precursors' binding differ by over 2 eV. The precursor's carbon has no sink in the model's main runs, so any that stays shuts the face, and limits the growth by assumption. A lack of deposition by the precursor alone, or a window's upper end, is therefore no sign that it's stable. In the other limit, if its carbon can also become graphite with no barrier, which may be too easy, the precursor alone first goes on depositing at 325 °C in rev-vdW-DF2. Only bare C atoms and chains become graphite, so any other fragments can jam the face, and delay that by over 100 K.", "rev-vdW-DF2": 598.0, "r²SCAN+rVV10": 623.0, "optB88-vdW": 573.0}, {"member": "Sc(N(CH3)2)3", "note": "With shared crowding, 673 K. Any metal from the precursor by itself grows at this compound face's rates, though it would soon cover the face, so such growth may be false. The precursor's carbon has no sink in the model's main runs, so any that stays shuts the face, and limits the growth by assumption. A lack of deposition by the precursor alone, or a window's upper end, is therefore no sign that it's stable. In the other limit, if its carbon can also become graphite with no barrier, which may be too easy, the precursor alone first goes on depositing at 425 °C in rev-vdW-DF2. Only bare C atoms and chains become graphite, so any other fragments can jam the face, and delay that by over 100 K.", "rev-vdW-DF2": 698.0, "r²SCAN+rVV10": 748.0, "optB88-vdW": 673.0, "RPBE": 698.0}, {"member": "Sc(acac)3", "note": "No temperature can be given in rev-vdW-DF2, r²SCAN+rVV10 and optB88-vdW. As the precursor lands, a ligand already lets go of much of its hold on the metal, so its binding includes that, and its first barriers aren't those of the whole molecule. Whether a search finds such a form is partly chance, and can make similar precursors' binding differ by over 2 eV. The precursor's carbon has no sink in the model's main runs, so any that stays shuts the face, and limits the growth by assumption. A lack of deposition by the precursor alone, or a window's upper end, is therefore no sign that it's stable. In the other limit, if its carbon can also become graphite with no barrier, which may be too easy, the precursor alone still stops up to 650 °C in rev-vdW-DF2. Other residues, or fragments that don't reach bare C, can still shut the face, so that is no sign of stability either.", "RPBE": 898.0}, {"member": "ScCp2Cl", "note": "With shared crowding, 748 K. The precursor's carbon has no sink in the model's main runs, so any that stays shuts the face, and limits the growth by assumption. A lack of deposition by the precursor alone, or a window's upper end, is therefore no sign that it's stable. In the other limit, if its carbon can also become graphite with no barrier, which may be too easy, the precursor alone first goes on depositing at 400 °C in rev-vdW-DF2. Only bare C atoms and chains become graphite, so any other fragments can jam the face, and delay that by over 100 K.", "rev-vdW-DF2": 673.0, "r²SCAN+rVV10": 748.0, "optB88-vdW": 698.0, "RPBE": 773.0}, {"member": "ScCp3", "note": "As the precursor lands, a ligand already lets go of much of its hold on the metal, so its binding includes that, and its first barriers aren't those of the whole molecule. Whether a search finds such a form is partly chance, and can make similar precursors' binding differ by over 2 eV. The precursor's carbon has no sink in the model's main runs, so any that stays shuts the face, and limits the growth by assumption. A lack of deposition by the precursor alone, or a window's upper end, is therefore no sign that it's stable. In the other limit, if its carbon can also become graphite with no barrier, which may be too easy, the precursor alone first goes on depositing at 425 °C in rev-vdW-DF2. Only bare C atoms and chains become graphite, so any other fragments can jam the face, and delay that by over 100 K.", "rev-vdW-DF2": 698.0, "r²SCAN+rVV10": 748.0, "optB88-vdW": 673.0, "RPBE": 698.0}]}, {"quantity": "the width of the film's window of self-limited growth up to 400 °C, in K (25 for each temperature in it)", "methods_and_checks": ["Our own mean-field simulations of thermal ALD on one face of the film, every 25 °C from 50 to 650 °C, with rate constants from plane-wave DFT: rev-vdW-DF2's structures and vibrations, and each functional's single points. Doses are 10 Pa of the precursor for 2 s and 100 Pa of each co-reactant for 10 s. optB88-vdW is close kin to rev-vdW-DF2, and RPBE has no dispersion, which can give a molecule a false barrier to landing. The model has only the film's own surface and buries free carbon only where a quantity says so, so it can miss the decomposition that ends a real window. It assumes that by-products never return, so that an uphill cycle can run, that a dose of Si or B limits itself, and that just one layer of a compound film can react in a cycle, and mixes freely. It also assumes that H and a co-reactant's own species don't crowd the precursor's, though in DFT's layers they do. Many windows rest on that, so a note gives rev-vdW-DF2's value with shared crowding where it differs. Each cycle has its own list of steps, whose choice can change a carbon-bearing precursor's growth hundreds of times, and decide whether there is any. A full layer can jam, since a step's products need their whole size in it, which can give a false lack of growth. Growth can be very sensitive to those sizes: making one residue 7% smaller cut one cycle's a hundredfold, and giving fragments that differ only in H their own sizes, in place of one, moved some onsets by over 200 K, in several functionals alike. Growth counts as the film's where it's near its composition, the precursor doesn't go on depositing with its residues, and no one foreign solid stays favoured, with over one atom a nm² of its foreign elements on the face, through all the doses (in unlimited growth, the precursor's) of the last cycle, or of most of the last ones where they swing. One usually is after some dose, so a real film may be impure. Growth doesn't count as self-limited where a longer dose of the precursor, or of a co-reactant with Al or Zn, was found to raise the deposit steeply, to several layers. All four functionals put every checked deposition from a halide, a carbonyl or RuO4 too far uphill, by about half of its enthalpy's mean size, so a lack of growth, or etching, may be false even where they agree. This model missed our pass mark against published processes (70% of each outcome right, and temperatures within 50 K, better than guessing their median and 75% in order). So did an earlier version, whose cases guided its changes. It ran at its own doses, on flat faces, and is fitted to no case, but wasn't built blind to any. Growth counted, self-limited or not, at any temperature that the paper tried, unless one foreign solid stayed favoured. The figures are rev-vdW-DF2's. Its new cases are too few for a pass. Of 6 processes that grew the metal, it grew it in 3, but all of those are just old cases with one more dose. In 6 that grew an oxide or a nitride, it grew no metal, but nothing else either. For 7 precursors, its temperatures of decomposition were a mean 219 K from the published ones (42% of the absolute temperature; +162 K with its sign), or 120 K (23%; +40 K) if their carbon can become graphite, against 85 K for guessing their median. Many of the published ones are only upper bounds, and one is disputed. On the old cases, which are no test of the changes, it grew the metal in 19 of the 24 that did (RPBE in 4, and rev-vdW-DF2 in 2 if every adsorbate crowds every other), and wrongly in 3 of the 11 that didn't. It was off by 78 K (16%; +58 K) in 18 lowest reported temperatures of growth, against 47 K for guessing, and by 267 K (50%; +255 K) in 8 of decomposition, or 126 K (24%; +37 K) with graphite, against 86 K. Temperatures outside 50 to 650 °C count as those ends, and without graphite 9 of the 15 precursors didn't decompose below 650 °C. Most of the processes that grew the metal burn the ligands of Ru, Rh or Ir, and none confirms the model's growth from a chloride, or of a silicide or an aluminide. The model also missed our pass mark on published processes for Co, Cu, Ni, Pt, W and four nitrides, with no silicide or aluminide among them. They were listed beforehand, but the model was then changed after runs on closely related cycles, and a few weren't calculated. In rev-vdW-DF2 it grew the metal in 13 of 15 that did (7 if every adsorbate crowds every other, and 4 in RPBE), though two of those were only a Cu precursor's own decomposition. The count stayed at 13 until more of nitrogen's steps were added, which made it 14, but that came after these results had been seen, so the gain is no test. It grew the metal in just 2 of 12 more that had been set aside as poorer tests. It grew a conducting nitride in 2 of 10 that did, and only from 450 °C. Of 28 that gave an oxide, another nitride or nothing, it wrongly grew the conductor in 11 (4 with that crowding), and nothing in 14. With O₂ or O₃ as the only co-reactant, all 12 processes of Co, Cu, Ni and W really gave oxides, but it gave the metal in 7. It was off by a mean 122 K (23% of the absolute temperature; +89 K with its sign) in 11 lowest reported temperatures of growth, most of all on the nitrides, against 79 K for guessing their median. In 11 temperatures of decomposition, many only bounds and none on Cu or Ni, it was off by 264 K (51%; +264 K), or 135 K (26%; +84 K) with graphite, against 66 K. Those figures count as 650 °C the 2 that didn't grow below that, and the 7 that didn't decompose (1 with graphite)."], "members": [{"member": "Sc(Me-amd)3", "note": "The precursor's carbon has no sink in the model's main runs, so any that stays shuts the face, and limits the growth by assumption. A lack of deposition by the precursor alone, or a window's upper end, is therefore no sign that it's stable. In the other limit, if its carbon can also become graphite with no barrier, which may be too easy, the precursor alone first goes on depositing at 475 °C in rev-vdW-DF2. Only bare C atoms and chains become graphite, so any other fragments can jam the face, and delay that by over 100 K.", "rev-vdW-DF2": 0.0, "r²SCAN+rVV10": 0.0, "optB88-vdW": 0.0, "RPBE": 0.0}, {"member": "Sc(Me-amd)Cp2", "note": "As the precursor lands, a ligand already lets go of much of its hold on the metal, so its binding includes that, and its first barriers aren't those of the whole molecule. Whether a search finds such a form is partly chance, and can make similar precursors' binding differ by over 2 eV. The precursor's carbon has no sink in the model's main runs, so any that stays shuts the face, and limits the growth by assumption. A lack of deposition by the precursor alone, or a window's upper end, is therefore no sign that it's stable. In the other limit, if its carbon can also become graphite with no barrier, which may be too easy, the precursor alone first goes on depositing at 450 °C in rev-vdW-DF2. Only bare C atoms and chains become graphite, so any other fragments can jam the face, and delay that by over 100 K.", "rev-vdW-DF2": 0.0, "r²SCAN+rVV10": 0.0, "optB88-vdW": 0.0, "RPBE": 0.0}, {"member": "Sc(MeCp)3", "note": "Any metal from the precursor by itself grows at this compound face's rates, though it would soon cover the face, so such growth may be false. As the precursor lands, a ligand already lets go of much of its hold on the metal, so its binding includes that, and its first barriers aren't those of the whole molecule. Whether a search finds such a form is partly chance, and can make similar precursors' binding differ by over 2 eV. The precursor's carbon has no sink in the model's main runs, so any that stays shuts the face, and limits the growth by assumption. A lack of deposition by the precursor alone, or a window's upper end, is therefore no sign that it's stable. In the other limit, if its carbon can also become graphite with no barrier, which may be too easy, the precursor alone first goes on depositing at 325 °C in rev-vdW-DF2. Only bare C atoms and chains become graphite, so any other fragments can jam the face, and delay that by over 100 K.", "rev-vdW-DF2": 0.0, "r²SCAN+rVV10": 0.0, "optB88-vdW": 0.0, "RPBE": 0.0}, {"member": "Sc(N(CH3)2)3", "note": "Any metal from the precursor by itself grows at this compound face's rates, though it would soon cover the face, so such growth may be false. The precursor's carbon has no sink in the model's main runs, so any that stays shuts the face, and limits the growth by assumption. A lack of deposition by the precursor alone, or a window's upper end, is therefore no sign that it's stable. In the other limit, if its carbon can also become graphite with no barrier, which may be too easy, the precursor alone first goes on depositing at 425 °C in rev-vdW-DF2. Only bare C atoms and chains become graphite, so any other fragments can jam the face, and delay that by over 100 K.", "rev-vdW-DF2": 0.0, "r²SCAN+rVV10": 0.0, "optB88-vdW": 0.0, "RPBE": 0.0}, {"member": "Sc(acac)3", "note": "As the precursor lands, a ligand already lets go of much of its hold on the metal, so its binding includes that, and its first barriers aren't those of the whole molecule. Whether a search finds such a form is partly chance, and can make similar precursors' binding differ by over 2 eV. The precursor's carbon has no sink in the model's main runs, so any that stays shuts the face, and limits the growth by assumption. A lack of deposition by the precursor alone, or a window's upper end, is therefore no sign that it's stable. In the other limit, if its carbon can also become graphite with no barrier, which may be too easy, the precursor alone still stops up to 650 °C in rev-vdW-DF2. Other residues, or fragments that don't reach bare C, can still shut the face, so that is no sign of stability either.", "rev-vdW-DF2": 0.0, "r²SCAN+rVV10": 0.0, "optB88-vdW": 0.0, "RPBE": 0.0}, {"member": "ScBr3", "note": "In rev-vdW-DF2 ScBr3's dose is over 10,000 times its vapour pressure at 50 to 325 °C, so it would probably just condense there. The model doesn't let it, so any growth there may be false.", "rev-vdW-DF2": 0.0, "r²SCAN+rVV10": 0.0, "optB88-vdW": 0.0, "RPBE": 0.0}, {"member": "ScCl3", "note": "In rev-vdW-DF2 ScCl3's dose is over 10,000 times its vapour pressure at 50 to 350 °C, so it would probably just condense there. The model doesn't let it, so any growth there may be false.", "rev-vdW-DF2": 0.0, "r²SCAN+rVV10": 0.0, "optB88-vdW": 0.0, "RPBE": 0.0}, {"member": "ScCp2Cl", "note": "The precursor's carbon has no sink in the model's main runs, so any that stays shuts the face, and limits the growth by assumption. A lack of deposition by the precursor alone, or a window's upper end, is therefore no sign that it's stable. In the other limit, if its carbon can also become graphite with no barrier, which may be too easy, the precursor alone first goes on depositing at 400 °C in rev-vdW-DF2. Only bare C atoms and chains become graphite, so any other fragments can jam the face, and delay that by over 100 K.", "rev-vdW-DF2": 0.0, "r²SCAN+rVV10": 0.0, "optB88-vdW": 0.0, "RPBE": 0.0}, {"member": "ScCp3", "note": "As the precursor lands, a ligand already lets go of much of its hold on the metal, so its binding includes that, and its first barriers aren't those of the whole molecule. Whether a search finds such a form is partly chance, and can make similar precursors' binding differ by over 2 eV. The precursor's carbon has no sink in the model's main runs, so any that stays shuts the face, and limits the growth by assumption. A lack of deposition by the precursor alone, or a window's upper end, is therefore no sign that it's stable. In the other limit, if its carbon can also become graphite with no barrier, which may be too easy, the precursor alone first goes on depositing at 425 °C in rev-vdW-DF2. Only bare C atoms and chains become graphite, so any other fragments can jam the face, and delay that by over 100 K.", "rev-vdW-DF2": 0.0, "r²SCAN+rVV10": 0.0, "optB88-vdW": 0.0, "RPBE": 0.0}, {"member": "ScI3", "note": "In rev-vdW-DF2 ScI3's dose is over 10,000 times its vapour pressure at 50 to 325 °C, so it would probably just condense there. The model doesn't let it, so any growth there may be false. Whether the film grows up to 400 °C in rev-vdW-DF2 is reversed if a metal atom can join or leave the film with one halogen, as at a kink.", "rev-vdW-DF2": 0.0, "r²SCAN+rVV10": 0.0, "optB88-vdW": 0.0, "RPBE": 0.0}]}]}